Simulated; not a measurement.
{"film": "NiAl", "face": "NiAl(110)", "precursor": "Ni(dmap)2", "co_reactants": ["Al(N(CH3)2)3", "H2"], "abbreviations": {"Hdmap": "1-dimethylamino-2-propanol, C5H13NO", "dmap": "1-dimethylamino-2-propoxide, C5H12NO"}, "about": "A calculated cycle of thermal atomic layer deposition (ALD), in growth on one face of the film itself, so it says nothing of nucleation on another material. Its values are calculated, and use a measurement only where they say so. The precursor and the process may never have been tried, and volatility wasn't calculated. * marks an adsorbed species, (g) a gas and (s) a solid. Formulas show which atoms are joined, and no multiple bonds.", "caveat": "In rev-vdW-DF2's tests of this slab with Cl, CO and an adatom, a finer k-mesh than the energies' moved an energy of adsorption by up to 0.02 eV (1.2%), a wider cell (where the site was the same) by 0.01 eV (1.1%), and more held layers by 0.04 eV (2.9%), where the percentages are of those energies' mean size.", "series": ["Thermal ALD on NiAl(110) with Al(N(CH3)2)3 and then H2, in which the metal's precursor changes", "Thermal ALD on NiAl(110) from Ni(dmap)2, in which the co-reactant changes", "Thermal ALD from Ni(dmap)2 and Al(N(CH3)2)3 and then H2, in which the film or its face changes"], "conditions": "Ni(dmap)2 at 10 Pa for 2 s, then Al(N(CH3)2)3 at 100 Pa for 10 s, then H2 at 100 Pa for 10 s, each followed by 5 s in vacuum. Single Al(N(CH3)2)3 units are in equilibrium with larger molecules, which are taken to land as such units with no barrier.", "method": {"slab": "The slab was cut from the crystal at rev-vdW-DF2's lattice (a = 2.881 Å), and is 6.2 Å thick, with its lowest 50% of atoms held and Al and Ni outermost. In rev-vdW-DF2 it had the lowest surface energy of 8 endings of 5 low-index faces that aren't polar, each in its smallest cell, at chemical potentials midway between those of the film's equilibria with its two neighbouring solids.", "dft": "Plane-wave PAW DFT in our DFT code. Each adsorbed fragment and each step was calculated alone on a slab about 11 to 14 Å wide. Learned potentials proposed poses and paths, and rev-vdW-DF2 gave the structures and the adsorbates' harmonic vibrations. r²SCAN+rVV10, optB88-vdW and RPBE are single points on those. optB88-vdW is close kin to rev-vdW-DF2, so their agreement shows little. RPBE has no dispersion, and can leave a molecule unbound on those structures, which acts as a false barrier to its landing, so its kinetics means little for bulky precursors.", "network": "The steps were listed by rule: the loss of each ligand, the scissions of small fragments, chosen transfers of H and of ligands, and the ways to volatile products. A step outside that list may be faster. A metal complex or silane that any of our cycles doses is taken only in the pose in which it lands, even where a step makes it on the face. Some have a form that is lower by 0.2 to about 2 eV, so such a step can be far too slow. A larger ligand breaks down only by the one or two routes that a rough search with the learned potential PET-MAD found easiest, and takes H in one order. That choice matters: for one Ru precursor, adding other cycles' carbon fragments cut the growth 7 to 600 times, and the precursor's own deposition thousands of times. The co-reactant by itself runs on all this cycle's steps, which depend on the precursor's ligands, so its own deposit, and whether growth counts as self-limited, can differ greatly between cycles on one face.", "rates": "Harmonic transition-state theory, on the adsorbates' own modes less a saddle's lowest, with those under 50 cm⁻¹ raised to that, and ideal gases with their full entropy. There's no tunnelling, and equivalent paths count once. Diffusion and a molecule's landing in its adsorbed state are assumed to have no barrier. An atom joins or leaves a solid, with no barrier, as a bare adatom. On a flat face a lone one usually lies well above the solid, so the last ligand may leave more easily at a real step or island. A metal atom can also do so with one of the face's O, as at a kink, and in a further run with one halogen. Either can give etching, which may or may not be real. Where DFT's layers of a compound film's own elements, or of Al or Zn, gather into islands, atoms also pass straight between those and the solids, which can speed etching as well as growth, though a step's values are a lone adatom's. Other atoms first have to leave theirs.", "simulation": "Our own mean-field rate equations, with 15 sites a nm² and nothing fitted to measurements, ran from the clean face for up to 100 cycles. Residues can go on building up for thousands, so even a growth that isn't marked as still changing may later fall, or stop. By-products never return, one with a metal, Si or B but no C or H leaves no faster than its vapour pressure in that functional allows (where it isn't also a reactant, and the calculated solids and 100 Pa of O2 can make it up; RPBE's is often many powers of ten above the others', and can give false etching), and the face keeps its structure. In a cycle, residues stay on top and block the face, and a solid that their chemical potentials favour is only noted. The precursor was also run by itself, on the steps that all its cycles on this face share, and once more with its metal's carbides, nitrides, oxides and phosphides free to grow and one atomic layer of the film within reach. Any carbon of its own can also become graphite, with no barrier, in a third such run, and in no other. In those three its own O, and its N except on a nitride, are crowded as its other fragments are. No other solid has a surface of its own, so the model can miss the growth of an oxide that ends a real window. The cycles ended sooner only where they repeated exactly, or were very slow to integrate. Any others are marked as still changing if their deposit varied by over 5% plus 0.005 atoms a nm² in the last 30, unless they swing. A swing's mean can depend on the time steps. The metal and each calculated compound of the film's two elements can grow, with no barrier to nucleation or to mixing, though a bare metal atom reaches a compound only through its pure solid, and one atomic layer of the earlier film can react in each cycle, or in the whole of a reactant's run by itself. Many windows rest on that depth. Bare foreign adatoms that are under 1e-20 a site name no solid, unless the face also holds islands of them, or bare carbon chains.", "crowding": "A fragment's binding weakens as in DFT's layers of it, or of one with the same two or more atoms other than H, and steeply beyond the densest, which a small cell can make too sharp for a large ligand. Any other, and NH3, is raised by the layer's spreading pressure times its van der Waals footprint, and if it's volatile by at most its binding. Any attraction in DFT's layers is left out, unless single atoms gather into islands. A gas with a calculated vapour pressure counts as volatile above 1e-4 Pa, a sharp switch that can itself start or stop the growth. Only this cycle's own layers lend their curves, so another cycle on this face may crowd the same fragment differently. A molecule that may lie on top of the layer takes almost no room, so one that evaporates slowly can pile up past a layer. A metal complex's saddle is raised as its reactants are, and any other by the mean of its two sides. There are no hydrogen bonds between unlike species, so NH3 and H2O are hindered too much. In 5678 of our rev-vdW-DF2 calculations of a fragment or a saddle in a layer of another, made after this rule was chosen, the mean rise was 0.52 eV, and 0.80 eV by this rule, whose mean error was 0.50 eV (77% of the rises' mean size). 40% of those layers were of O, CO, Cl or F, and 75% on pure metals. A full layer can jam, since a step's products need their whole size in it, which can give a false lack of growth. Growth can be very sensitive to those sizes: making one residue 7% smaller cut one cycle's a hundredfold, and giving fragments that differ only in H their own sizes, in place of one, moved some onsets by over 200 K, in several functionals alike. The model also assumes that H crowds only H, that bare metal atoms crowd only each other, that a co-reactant's own O, N, halogen, Si, B, Al or Zn species crowd only each other (but for O beside a halide or oxide precursor), and that all the rest crowd each other. In DFT's layers those groups do crowd each other. The assumption stands in for a real layer's defects and for reactions on top of it, so the groups' amounts can add up to more than a real face holds. One further run has a single group. Where a layer was calculated in two cells, and its lone fragment binds more strongly in the wider one than in the narrower, that gain is left out, as is any smaller repulsion."}, "checks_against_measurements": ["This model missed our pass mark against published processes (70% of each outcome right, and temperatures within 50 K, better than guessing their median and 75% in order). So did an earlier version, whose cases guided its changes. It ran at its own doses, on flat faces, and is fitted to no case, but wasn't built blind to any. Growth counted, self-limited or not, at any temperature that the paper tried, unless one foreign solid stayed favoured. The figures are rev-vdW-DF2's. Its new cases are too few for a pass. Of 6 processes that grew the metal, it grew it in 3, but all of those are just old cases with one more dose. In 6 that grew an oxide or a nitride, it grew no metal, but nothing else either. For 7 precursors, its temperatures of decomposition were a mean 219 K from the published ones (42% of the absolute temperature; +162 K with its sign), or 120 K (23%; +40 K) if their carbon can become graphite, against 85 K for guessing their median. Many of the published ones are only upper bounds, and one is disputed. On the old cases, which are no test of the changes, it grew the metal in 19 of the 24 that did (RPBE in 4, and rev-vdW-DF2 in 2 if every adsorbate crowds every other), and wrongly in 3 of the 11 that didn't. It was off by 78 K (16%; +58 K) in 18 lowest reported temperatures of growth, against 47 K for guessing, and by 267 K (50%; +255 K) in 8 of decomposition, or 126 K (24%; +37 K) with graphite, against 86 K. Temperatures outside 50 to 650 °C count as those ends, and without graphite 9 of the 15 precursors didn't decompose below 650 °C. Most of the processes that grew the metal burn the ligands of Ru, Rh or Ir, and none confirms the model's growth from a chloride, or of a silicide or an aluminide.", "Against the tabulated enthalpies of 26 whole reactions of 12 precursors (halides, carbonyls and RuO₄), for each molecule of precursor, the mean absolute error was 1.57 eV (47% of the mean size) in rev-vdW-DF2, 1.59 (47%) in r²SCAN+rVV10, 1.94 (57%) in optB88-vdW and 1.76 (52%) in RPBE. Every one was too far uphill in every method, so the methods' spread doesn't show this error. VASP repeated three of them in all but RPBE, and was a further 0.05 to 0.36 eV uphill (2% to 13% of the error). In rev-vdW-DF2, 93 differences between them of over 0.3 eV (5.1 on average) were 15% off, and 95% had the right sign. So rev-vdW-DF2 missed our pass mark (0.5 eV and 15%). For 3 that burn two precursors' ligands, the mean absolute error was 5.53 eV (8.9% of the mean size) in rev-vdW-DF2, 4.46 (7.1%) in r²SCAN+rVV10, 5.67 (9.1%) in optB88-vdW and 4.88 (7.8%) in RPBE. So rev-vdW-DF2 missed our pass mark (the same).", "Against 15 barriers of small molecules on Ru, Rh, Ir and NiAl, derived from measurements (three are those of functionals that match molecular beams, one of them RPBE), the mean absolute error was 0.41 eV (46% of the mean size) in rev-vdW-DF2, 0.50 (55%) in r²SCAN+rVV10, 0.35 (39%) in optB88-vdW and 0.16 (18%) in RPBE. On average rev-vdW-DF2 put the 7 from the gas 0.56 eV (77%) too low, the 5 splittings on the surface 0.29 eV (31%) too low and the 3 recombinations 0.28 eV (22%) too high. In rev-vdW-DF2, 29 differences between them of over 0.2 eV (0.87 on average) were 58% off, and 86% had the right sign. So rev-vdW-DF2 missed our pass mark (0.2 eV and 25%, with differences under 50% off and 85% right in sign). RPBE met it. Trends between faces are barely tested. No measured case had a halogen, a precursor or a large ligand, or was on Mo or a silicide.", "Against 9 binding energies of H, O and small molecules on Ru, Rh and Ir, derived from measurements, the mean absolute error was 0.33 eV (29% of the mean size) in rev-vdW-DF2, 0.49 (43%) in r²SCAN+rVV10, 0.33 (29%) in optB88-vdW and 0.29 (25%) in RPBE. In rev-vdW-DF2, all of them were too strong. RPBE's error is mostly that of NH₃ and two alkanes, which it binds too weakly or not at all. In rev-vdW-DF2, 7 differences between them of over 0.2 eV (0.61 on average) were 25% off, and 100% had the right sign. So rev-vdW-DF2 missed our pass mark (0.2 eV and 25%, with differences under 50% off and 85% right in sign). Trends between faces are barely tested. No measured case had a halogen, a precursor or a large ligand, or was on Mo or a compound."], "this_network": {"fragments": 87, "steps": {"with a saddle": 133, "with no saddle on their lowest proposed path": 1, "with an estimated top": 2, "dropped, since a fragment of theirs falls apart by itself": 1}, "layers": 20}, "how_steps_are_given": "Each functional's list is the reaction energy and the barrier (electronic, in eV), and log10 of the rate constant per second at 200, 300 and 400 °C. All are for the bare face, and count from reactants that lie apart, so crowding changes them. A rate is the constant times each reactant's coverage, and a landing's is for one site at its dose's pressure. The bonds and the prefactor are rev-vdW-DF2's, and the prefactor goes with the electronic barrier at 300 °C. The lists of fastest steps rank only scissions, chosen transfers and desorption, and not additions or most other reverse steps, which may be faster.", "cycle": {"simulation": "rev-vdW-DF2's at 75 °C", "outcome": "self-limited growth, off the film's composition, with solid C favoured", "its last cycle's balance for each Ni atom, to two figures, without traces but with side reactions, which an endless supply of gas can make huge": "Ni(dmap)2(g) + 0.65 [Al(N(CH3)2)3]2(g) + 0.084 H2(g) → Ni(s) + 1.3 Al(N(CH3)2)2(dmap)(g) + 0.66 Hdmap(g) + 0.43 HN(CH3)2(g) + 0.87 CH3NCH2(g)", "route": "One closed route along that cycle's net flows, for one unit of Ni. Others run beside it, so its net reaction needn't be the balance. On balance this route takes up no H2.", "net": {"reaction": "Ni(dmap)2(g) + 1/2 [Al(N(CH3)2)3]2(g) → Ni(s) + Al(N(CH3)2)2(dmap)(g) + Hdmap(g) + CH3NCH2(g)", "electronic energy, and free energy at 200, 300 and 400 °C with each gas at 1 bar, in eV": {"rev-vdW-DF2": [0.09, -1.52, -1.83, -2.13], "r²SCAN+rVV10": [0.37, -1.24, -1.55, -1.86], "optB88-vdW": [0.26, -1.35, -1.66, -1.97], "RPBE": [-0.74, -2.35, -2.66, -2.97]}, "agreement": "The functionals agree on the sign at 300 °C, where they differ by up to 1.11 eV, or 58% of its mean size.", "by_other_methods": {"about": "Enthalpy at 298 K, partly from measurement. The gases and the solid's free atoms are in each method, in Gaussians, with rev-vdW-DF2's vibrations. The atoms condense by their elements' measured enthalpies of sublimation (CRC Handbook, 2000), and a compound forms from its elements in rev-vdW-DF2. It has no spin–orbit coupling, whose lowering of a heavy atom would put deposition further downhill. No rate or simulation uses it. Against the tabulated enthalpies of 12 reductions of gaseous halides and oxides by H₂, the mean absolute error was 0.46 eV (20% of the mean size) in ωB97M-V, 0.55 (23%) in ωB97M(2) and 0.35 (15%) in CCSD(T). So ωB97M-V missed our pass mark (0.5 eV and 15%). On the 26 reactions by which the slabs' methods were checked, the mean absolute error was 0.72 eV (21% of the mean size) in ωB97M-V, 0.85 (25%) in ωB97M(2) and 0.32 (9.4%) in CCSD(T). On the 3 that burn ligands, the mean absolute error was 1.68 eV (2.7% of the mean size) in ωB97M-V, 1.68 (2.7%) in ωB97M(2) and 0.32 (2.1%) in CCSD(T) (on the 1 that gave a value). No scored case had Rh or Ir. The double hybrid ωB97M(2) can break down on Ni and Co complexes: it gives 4.0 eV for Ni(CO)4 → Ni + 4 CO, over twice CCSD(T)'s 1.9. No scored case had Co.", "enthalpy_at_25_°C_eV": {"ωB97M-V": -0.13, "ωB97M(2)": 0.83}}}, "doses": [{"dose": "Ni(dmap)2", "sum": "Ni(dmap)2(g) + Al(N(CH3)2)3* → Ni(s) + Al(N(CH3)2)2(dmap)(g) + Hdmap(g) + CH3NCH2(g)", "steps": [{"step": "Ni(dmap)2(g) → Ni(dmap)2*", "rev-vdW-DF2": [-2.03, 0.0, 3.7, 3.7, 3.6], "r²SCAN+rVV10": [-2.5, 0.0, 3.7, 3.7, 3.6], "optB88-vdW": [-2.34, 0.0, 3.7, 3.7, 3.6], "RPBE": [-0.29, 0.0, 1.4, 1.1, 0.9]}, {"step": "Al(N(CH3)2)3* → Al(N(CH3)2)2* + N(CH3)2*", "rev-vdW-DF2": [0.36, 0.69, 6.1, 7.3, 8.2], "r²SCAN+rVV10": [0.35, 0.75, 5.5, 6.8, 7.8], "optB88-vdW": [0.44, 0.71, 5.8, 7.1, 8.0], "RPBE": [0.41, 0.64, 6.6, 7.7, 8.6], "bonds_at_the_saddle": "Al–N 2.85 Å", "log10_prefactor": 13.4}, {"step": "N(CH3)2* → CH3NCH2* + H*", "rev-vdW-DF2": [0.19, 0.82, 5.2, 6.5, 7.4], "r²SCAN+rVV10": [0.04, 6.2, 7.3, 8.1], "optB88-vdW": [0.27, 0.93, 4.0, 5.5, 6.6], "RPBE": [0.37, 0.99, 3.4, 5.0, 6.2], "bonds_at_the_saddle": "C–H 1.56 Å", "log10_prefactor": 13.7}, {"step": "Ni(dmap)2* + H* → Ni(dmap)* + Hdmap*", "note": "Its top isn't a converged saddle, but is held where a learned potential's was.", "rev-vdW-DF2": [-0.63, 0.47, 9.6, 10.4, 10.9], "r²SCAN+rVV10": [-0.05, 1.07, 3.1, 5.0, 6.4], "optB88-vdW": [-0.51, 0.57, 8.5, 9.4, 10.1], "RPBE": [-0.94, 0.54, 8.9, 9.8, 10.4], "log10_prefactor": 14.5}, {"step": "Ni(dmap)* → Ni* + dmap*", "rev-vdW-DF2": [0.48, 0.83, 4.9, 6.4, 7.4], "r²SCAN+rVV10": [0.64, 0.94, 3.7, 5.4, 6.6], "optB88-vdW": [0.46, 0.81, 5.1, 6.5, 7.5], "RPBE": [0.75, 0.94, 3.7, 5.4, 6.6], "bonds_at_the_saddle": "Ni–N 2.71 Å", "log10_prefactor": 13.7}, {"step": "Hdmap* → Hdmap(g)", "rev-vdW-DF2": [1.1, 1.1, 6.5, 8.4, 9.7], "r²SCAN+rVV10": [1.21, 1.21, 5.3, 7.4, 8.8], "optB88-vdW": [1.22, 1.22, 5.2, 7.3, 8.8], "RPBE": [0.12, 0.12, 13.0, 13.1, 13.1], "log10_prefactor": 18.0}, {"step": "Al(N(CH3)2)2* + dmap* → Al(N(CH3)2)2(dmap)*", "rev-vdW-DF2": [-0.47, 0.7, 5.2, 6.5, 7.4], "r²SCAN+rVV10": [-0.39, 4.9, 6.2, 7.2], "optB88-vdW": [-0.55, 0.64, 5.8, 7.0, 7.9], "RPBE": [-0.38, 0.74, 4.8, 6.2, 7.2], "bonds_at_the_saddle": "Al–O 3.08 Å", "log10_prefactor": 12.7}, {"step": "Al(N(CH3)2)2(dmap)* → Al(N(CH3)2)2(dmap)(g)", "rev-vdW-DF2": [2.52, 2.52, -4.9, -0.4, 2.7], "r²SCAN+rVV10": [2.67, 2.67, -6.5, -1.7, 1.6], "optB88-vdW": [2.67, 2.67, -6.5, -1.7, 1.6], "RPBE": [0.25, 0.25, 13.0, 13.1, 13.1], "log10_prefactor": 21.8}, {"step": "CH3NCH2* → CH3NCH2(g)", "rev-vdW-DF2": [1.15, 1.15, 6.4, 8.4, 9.7], "r²SCAN+rVV10": [1.3, 1.3, 4.7, 7.0, 8.6], "optB88-vdW": [1.18, 1.18, 6.0, 8.1, 9.5], "RPBE": [0.16, 0.16, 13.0, 13.1, 13.1], "log10_prefactor": 18.4}, {"step": "Ni* → Ni(s)", "reaction_energy_eV": {"rev-vdW-DF2": -0.96, "r²SCAN+rVV10": -1.2, "optB88-vdW": -0.92, "RPBE": -0.87}}]}, {"dose": "Al(N(CH3)2)3", "sum": "1/2 [Al(N(CH3)2)3]2(g) → Al(N(CH3)2)3*", "steps": [{"step": "[Al(N(CH3)2)3]2(g) → 2 Al(N(CH3)2)3*", "times": "1/2", "rev-vdW-DF2": [-3.24, 0.0, 4.7, 4.6, 4.3], "r²SCAN+rVV10": [-3.41, 0.0, 4.7, 4.6, 4.5], "optB88-vdW": [-3.35, 0.0, 4.7, 4.6, 4.5], "RPBE": [-0.65, 0.0, -1.6, -4.1, -5.7]}]}]}, "competing_reactions": {"fastest_steps_of_each_reactant_and_ligand": {"Ni(dmap)2*": [{"step": "Ni(dmap)2* + H* → Ni(dmap)* + Hdmap*", "values": "as above"}, {"step": "Ni(dmap)2* → Ni(dmap)* + dmap*", "note": "Its top is the highest of several saddles.", "rev-vdW-DF2": [-1.38, 4.5, 5.8, 6.8], "r²SCAN+rVV10": [-0.97, 1.1, 0.6, 2.6, 4.0], "optB88-vdW": [-1.29, 0.79, 3.9, 5.3, 6.3], "RPBE": [-1.08, 4.0, 5.4, 6.5], "bonds_at_the_saddle": "Ni–O 1.93 Å", "log10_prefactor": 12.3}, {"step": "Ni(dmap)2* → Ni(CH3N(CH3)CH2C(CH3)O)(dmap)* + H*", "rev-vdW-DF2": [-0.59, 1.31, 0.3, 2.4, 4.0], "r²SCAN+rVV10": [-0.41, 1.27, 0.7, 2.8, 4.3], "optB88-vdW": [-0.4, 1.44, -1.0, 1.4, 3.1], "RPBE": [0.15, 1.71, -3.9, -1.0, 1.0], "bonds_at_the_saddle": "C–H 1.67 Å", "log10_prefactor": 14.0}, {"step": "Ni(dmap)2* → Ni(dmap)2(g)", "rev-vdW-DF2": [2.03, 2.03, -3.2, 0.3, 2.8], "r²SCAN+rVV10": [2.5, 2.5, -8.2, -3.8, -0.7], "optB88-vdW": [2.34, 2.34, -6.5, -2.4, 0.5], "RPBE": [0.29, 0.29, 13.0, 13.1, 13.1], "log10_prefactor": 18.2}], "Al(N(CH3)2)3*": [{"step": "Al(N(CH3)2)3* → Al(N(CH3)2)2* + N(CH3)2*", "values": "as above"}, {"step": "Al(N(CH3)2)3* → Al(N(CH3)2)3(g)", "rev-vdW-DF2": [2.57, 2.57, -7.3, -2.6, 0.6], "r²SCAN+rVV10": [2.76, 2.76, -9.3, -4.3, -0.9], "optB88-vdW": [2.69, 2.69, -8.6, -3.7, -0.4], "RPBE": [0.75, 0.75, 12.1, 13.1, 13.1], "log10_prefactor": 19.9}], "H2*": [{"step": "H2* → H2(g)", "rev-vdW-DF2": [0.04, 0.04, 11.8, 11.7, 11.6], "r²SCAN+rVV10": [0.04, 0.04, 11.8, 11.7, 11.6], "optB88-vdW": [0.05, 0.05, 11.6, 11.6, 11.5], "RPBE": [-0.01, 0.0, 12.3, 12.1, 11.9], "log10_prefactor": 12.0}, {"step": "H2* → 2 H*", "note": "Its top is the highest of several saddles.", "rev-vdW-DF2": [-0.57, 0.21, 8.8, 9.0, 9.2], "r²SCAN+rVV10": [-0.86, 0.01, 10.9, 10.8, 10.7], "optB88-vdW": [-0.44, 0.33, 7.5, 8.0, 8.3], "RPBE": [-0.36, 0.38, 6.9, 7.5, 7.9], "bonds_at_the_saddle": "H–H 1.26 Å", "log10_prefactor": 10.9}], "dmap*": [{"step": "dmap* → CH3N(CH3)CH2C(CH3)O* + H*", "rev-vdW-DF2": [0.56, 1.2, 1.7, 3.6, 5.0], "r²SCAN+rVV10": [0.49, 1.2, 1.7, 3.7, 5.1], "optB88-vdW": [0.65, 1.3, 0.6, 2.8, 4.3], "RPBE": [0.83, 1.3, 0.6, 2.8, 4.3], "bonds_at_the_saddle": "C–H 1.73 Å", "log10_prefactor": 14.2}], "N(CH3)2*": [{"step": "N(CH3)2* → CH3NCH2* + H*", "values": "as above"}]}, "the_precursor_alone": {"about": "One dose and purge of the precursor on the clean face at 400 °C, in rev-vdW-DF2's simulation.", "gases_given_off_less_taken_up_per_nm2": {"CH3N(CH3)CH2C(CH3)O(g)": 17000, "Ni(dmap)2(g)": -16000, "Hdmap(g)": 15000, "H2(g)": 1200}, "left_on_each_nm2": {"O*": 7.7, "C2*": 0.39}, "one_of_its_routes": "Ni(dmap)2(g) → Ni(s) + Hdmap(g) + CH3N(CH3)CH2C(CH3)O(g)", "steps": [{"step": "Ni(dmap)2(g) → Ni(dmap)2*", "values": "as above"}, {"step": "Ni(dmap)2* + H* → Ni(dmap)* + Hdmap*", "values": "as above"}, {"step": "Ni(dmap)* → Ni* + dmap*", "values": "as above"}, {"step": "Hdmap* → Hdmap(g)", "values": "as above"}, {"step": "dmap* → CH3N(CH3)CH2C(CH3)O* + H*", "values": "as above"}, {"step": "CH3N(CH3)CH2C(CH3)O* → CH3N(CH3)CH2C(CH3)O(g)", "rev-vdW-DF2": [1.59, 1.59, 4.2, 8.9], "r²SCAN+rVV10": [1.77, 1.77, 2.3, 5.4, 7.6], "optB88-vdW": [6.0, 8.1], "RPBE": [-0.18, 0.0, 13.0, 13.1, 13.1]}, {"step": "Ni* → Ni(s)", "values": "as above"}]}, "by_thermodynamics": {"about": "Each reactant's most favourable overall reaction by itself or with the film, whatever its rate, among the calculated solids and this network's gases, by rev-vdW-DF2's free energy at 300 °C.", "Ni(dmap)2": {"reaction": "59/6 NiAl(s) + Ni(dmap)2(g) → 13/6 Ni5Al3(s) + 2/3 Al2O3(s) + 2 AlN(s) + 4 C(s) + 6 CH4(g)", "electronic energy, and free energy at 200, 300 and 400 °C with each gas at 1 bar, in eV": {"rev-vdW-DF2": [-13.18, -16.65, -17.25, -17.84], "r²SCAN+rVV10": [-13.57, -17.03, -17.64, -18.23], "optB88-vdW": [-14.14, -17.61, -18.21, -18.8], "RPBE": [-12.12, -15.58, -16.19, -16.78]}, "agreement": "The functionals agree on the sign at 300 °C, where they differ by up to 2.02 eV, or 12% of its mean size."}, "Al(N(CH3)2)3": {"reaction": "10 NiAl(s) + [Al(N(CH3)2)3]2(g) → 2 Ni5Al3(s) + 6 AlN(s) + 3 C(s) + 9 CH4(g)", "electronic energy, and free energy at 200, 300 and 400 °C with each gas at 1 bar, in eV": {"rev-vdW-DF2": [-14.63, -19.82, -20.74, -21.63], "r²SCAN+rVV10": [-15.45, -20.65, -21.56, -22.46], "optB88-vdW": [-15.64, -20.83, -21.74, -22.64], "RPBE": [-13.9, -19.09, -20.0, -20.9]}, "agreement": "The functionals agree on the sign at 300 °C, where they differ by up to 1.74 eV, or 8% of its mean size."}, "H2": "none"}, "decomposition_in_the_gas": {"method": "Single points in Gaussian bases in our DFT code, on PBE0-D3(BJ) structures, for the single steps that a search with the learned potential OrbMol-v2 found likeliest. Saddles have transition-state theory's rates, and bonds that break without one a ceiling, from rejoining at every collision. The rates are for 10 Pa of the vapour in 100 Pa of N2, and are forward ones alone, so less is lost where the products rejoin. Surfaces, chains and routes of several steps aren't counted, and can be far faster. Against 5 measured rates of silanes' and aluminium alkyls' eliminations at high pressure, the rates were off by a mean factor of 18.1 in ωB97M-V, 19.8 in PBE0-D3(BJ) and 86.0 in r²SCAN-D4. As free-energy barriers, in ωB97M-V, 8 differences between them of over 0.2 eV (0.68 on average) were 29% off, and 100% had the right sign. So ωB97M-V missed our pass mark (tenfold, with differences under 50% off and 85% right in sign). No transition metal's rate was checked, nor the slowing at low pressure. These rates aren't in the simulation.", "Ni(dmap)2": {"fastest_at_400_°C": "Ni(dmap)2 → NiH(dmap) + CH3N(CH3)CH2C(CH3)O", "doubts": ["Some of these results are doubtful; see the notes after them."], "log10 of the calculated channels' forward rate per second at 200, 300 and 400 °C": {"ωB97M-V": [-4.7, -1.4, 0.9], "PBE0-D3(BJ)": [-3.3, -0.3, 1.9], "r²SCAN-D4": [-3.3, 0.2, 2.5], "ωB97M(2)": [-8.7, -3.2, 0.1], "CCSD(T)": [-6.8, -1.6, 0.8]}, "notes_on_the_results": {"doubts": ["The total lacks Ni(dmap)2 → Ni(dmap)(CH3) + CH3N(CH3)CH2CHO, which has no rate but may be faster.", "The fastest channel, Ni(dmap)2 → NiH(dmap) + CH3N(CH3)CH2C(CH3)O, needs a change of spin, so its real rate may be lower by many powers of ten.", "ωB97M-V's energy of Ni(dmap)2 → NiH(dmap) + CH3N(CH3)CH2C(CH3)O is 44 kJ/mol below CCSD(T)'s 293 (both electronic), so the main value is unsure.", "The energy of Ni(dmap)2 → NiH(dmap) + CH3N(CH3)CH2C(CH3)O by ωB97M(2) lies 49 kJ/mol outside the other functionals' 243 to 262 (all electronic). Either side may be wrong."]}}, "Al(N(CH3)2)3": {"fastest_at_400_°C": "Al(N(CH3)2)3 → AlH(N(CH3)2)2 + CH3NCH2", "doubts": ["These are the rates of the route through single Al(N(CH3)2)3 alone, and neither the vapour's rate nor a ceiling on it: at 300 °C it's mostly oligomers, which may decompose far faster by themselves.", "Some of these results are doubtful; see the notes after them."], "log10 of the calculated channels' forward rate per second at 200, 300 and 400 °C": {"ωB97M-V": [-10.5, -5.0, -1.2], "PBE0-D3(BJ)": [-9.6, -4.3, -0.5], "r²SCAN-D4": [-8.3, -3.2, 0.4], "ωB97M(2)": [-10.5, -5.0, -1.2], "CCSD(T)": [-10.8, -5.3, -1.4]}, "notes_on_the_results": {"doubts": ["The splitting of Al2(N(CH3)2)6 isn't counted as decomposition. In ωB97M-V, under 0.1% of the formula units in 10 Pa are single Al(N(CH3)2)3 at 100 °C, and 16.8% at 400 °C. The total lacks their reactions with each other, and the oligomers' own channels."]}}, "H2": {"fastest_at_400_°C": "H2 → 2 H", "log10 of a ceiling on the calculated channels' forward rate per second at 200, 300 and 400 °C": {"ωB97M-V": [-39.8, -31.6, -25.8], "PBE0-D3(BJ)": [-38.0, -30.1, -24.5], "r²SCAN-D4": [-39.4, -31.3, -25.6], "ωB97M(2)": [-39.8, -31.6, -25.8], "CCSD(T)": [-40.2, -31.9, -26.1]}}}}, "simulated_growth": {"about": "Simulated every 25 °C. Growth is the metal's atoms a nm² in the last cycle, and counts from 0.15. It's unlimited, as in chemical vapour deposition, if it's over 30 or if a dose of the precursor by itself still deposits over a quarter as much after 200 to 1,900 s of it, on the shared steps, which lack any traps or routes that this cycle's add. That deposit may then still be changing, by tenfold or more. What one reactant deposits otherwise is named at about that share, and etching is a net loss of the metal. Such rates assume an endless supply of gas. Self-limited growth needn't be saturated, since the cycle may clear the residues that stop a reactant by itself. A window is where growth is self-limited, the metal's share of the deposit is within 9 at.% of the film's, the precursor doesn't go on depositing with its residues, and no foreign solid is named. One is named only if it's favoured at the end of every dose (in unlimited growth, of the precursor's), among the elements and the incomplete set of compounds, nearly all binary, that were calculated. The face also has to hold over one atom a nm² of each of its foreign elements, even if only in whole ligands, so a solid may be favoured within a window too. Of several, the one that gains most for each of its atoms is named, though another may be more stable. Wherever growth passed those tests as self-limited, up to five cycles were also run with the precursor's dose 100 times as long, and likewise with that of any co-reactant with Al or Zn. The precursor's part of a deposit is its metal, and that co-reactant's is all the rest. Unless that part was then under 4.5 atoms a nm², or under 7.5 times the usual growth, whole runs followed with the dose 10 and 100 times as long, and one that swings gives its mean. A rise from one length to the next is steep if each usual dose's length adds over 0.15 atoms a nm², and over a quarter of the usual growth. Growth doesn't count as self-limited where that part passes 45 atoms a nm² (80 for the precursor on a metal, with a co-reactant of Si or B, or with one of Al or Zn where the precursor alone deposits under 0.15) with or after a steep rise, even if it then levels off. Where the hundredfold dose gave under 45, but over 13.5 and over 22.5 times the usual growth, a dose 1,000 times as long was run too, which counts only if its own rise is steep. All those runs start from the clean face, which a longer dose can poison sooner, so a rise can be missed. The amounts are given up to 400 °C, and not for the further runs. All four functionals put every checked deposition from a halide, a carbonyl or RuO4 too far uphill, by about half of its enthalpy's mean size, so a lack of growth, or etching, may be false even where they agree.", "doubt": "Any metal from the precursor by itself grows at this compound face's rates, though it would soon cover the face, so such growth may be false. The precursor's carbon has no sink in the model's main runs, so any that stays shuts the face, and limits the growth by assumption. A lack of deposition by the precursor alone, or a window's upper end, is therefore no sign that it's stable. In the other limit, if its carbon can also become graphite with no barrier, which may be too easy, the precursor alone first goes on depositing at 75 °C in rev-vdW-DF2. Only bare C atoms and chains become graphite, so any other fragments can jam the face, and delay that by over 100 K. Growth counts as self-limited at 450 °C in r²SCAN+rVV10, but may not be saturated, since at up to 100 K less the deposit rises steeply with a longer dose. In rev-vdW-DF2 at 200 to 275, 325 to 350 and 400 °C a dose converts or removes nearly all of the main solid in the one layer within reach, so with a deeper reach it might go on. Near or below the simulated amounts of O*, DFT's layers rebuild the face or react, so their saturation is unsure, and a real face may go on reacting.", "rev-vdW-DF2": {"°C": [100, 150, 200, 250, 300, 350, 400], "Ni in a cycle": [0.067, 0.49, 6.0], "Al in a cycle": [0, 0, 5.8, 27], "atoms from Al(N(CH3)2)3 alone, in one dose after a long exposure of the clean face": [0, 0.58, 100, 540, 2000], "still_changing_in_the_last_cycle": "125 to 300 °C", "earlier_cycles_that_did_grow_where_the_last_doesn't,_if_ten_or_more": {"100 °C": 17}, "C left in broken ligands by its first dose": [0, 5.5, 4.1, 3.5]}, "r²SCAN+rVV10": {"°C": [100, 150, 200, 250, 300, 350, 400], "Al in a cycle": [0, 0], "Ni from the precursor alone, with no sink for its carbon": [0, 0, 0], "atoms a nm² in a cycle with longer doses of Ni(dmap)2": {"200 °C, where a longer dose's amounts are still changing": {"times as long": [100, 1000], "Ni": [39]}, "225 °C, where a longer dose's amounts are still changing": {"times as long": [100], "Ni": [0.92], "Al": [0.94]}, "250 °C, where a longer dose's amounts are still changing": {"times as long": [100], "Ni": [0.87, 0.94], "Al": [0.96, 0.99]}, "275 °C": {"times as long": [100], "Ni": [0.54, 0.65]}, "300 °C, where a longer dose's amounts are still changing": {"times as long": [100], "Ni": [0.53, 0.59], "Al": [0.85, 0.94]}, "325 °C, where a longer dose's amounts are still changing": {"times as long": [100], "Ni": [0.71]}, "350 °C, where a longer dose's amounts are still changing": {"times as long": [100], "Al": [2.6, 2.7]}, "375 °C": {"times as long": [100], "Ni": [3.6]}, "400 °C": {"times as long": [100], "Ni": [7.7], "Al": [7.9, 8.4]}}, "atoms a nm² in a cycle with longer doses of Al(N(CH3)2)3": {"225 °C": {"times as long": [100], "Ni": [0.9], "Al": [2.4]}, "250 °C, where a longer dose's amounts are still changing": {"times as long": [100], "Ni": [2.3], "Al": [2.4, 3.7]}, "275 °C": {"times as long": [100]}, "300 °C": {"times as long": [100], "Ni": [0.7, 0.85]}, "325 °C, where a longer dose's amounts are still changing": {"times as long": [100], "Al": [3.3]}, "350 °C, where a longer dose's amounts are still changing": {"times as long": [100], "Ni": [2.6], "Al": [3.6]}, "375 °C": {"times as long": [100], "Ni": [5.2], "Al": [7.7, 41]}, "400 °C": {"times as long": [100], "Ni": [73], "Al": [110]}}, "still_changing_in_the_last_cycle": "75, 125 to 200, 250 to 275 and 325 to 350 °C", "earlier_cycles_that_did_grow_where_the_last_doesn't,_if_ten_or_more": {"150 °C": 37, "175 °C": 49}, "C left in broken ligands by its first dose": [0.0052], "at_175_°C_where_the_cycles_give_no_growth": {"left_on_each_nm2": {"O*": 8.5, "Al(dmap)*": 2.5, "NH*": 0.098}, "most_limiting_step": "Ni(dmap)2* → Ni(CH3N(CH3)CH2C(CH3)O)(dmap)* + H*, in the dose and purge of Ni(dmap)2. Its barrier on the bare face is 1.27 eV. Made ten times faster both ways, it raises the growth a few cycles later from 0.045 to 0.2, the most of 25 tried that pile up no residue. Over the last 20 of 200 more cycles the mean growth is 0.14 with that haste, and 0.031 without."}}, "optB88-vdW": {"°C": [100, 150, 200, 250, 300, 350, 400], "Al in a cycle": [0, 0.77], "atoms from Al(N(CH3)2)3 alone, in one dose after a long exposure of the clean face": [0.015, 0, 0.74, 9.5, 82, 490], "still_changing_in_the_last_cycle": "150, 200 and 250 to 425 °C", "C left in broken ligands by its first dose": [0, 0.87, 5.7, 3.6]}, "RPBE": {"°C": [100, 150, 200, 250, 300, 350, 400], "Ni in a cycle": [0, 0, 0, 0, 0, 0, 0], "Al in a cycle": [0, 0, 0, 0, 0, 0, 0], "Ni from the precursor alone, with no sink for its carbon": [0, 0, 0, 0, 0, 0, 0], "Ni from the precursor alone, if its residues can form solids, and its carbon graphite, with no barrier": [0, 0, 0, 0, 0, 0, 0], "still_changing_in_the_last_cycle": "475 °C", "C left in broken ligands by its first dose": [0, 0, 0, 0, 0, 0, 0], "at_400_°C_where_the_cycles_give_no_growth": {"most_limiting_step": "Ni(dmap)2* → Ni(dmap)* + dmap*, in the dose and purge of Ni(dmap)2. Its barrier on the bare face is 0.78 eV. Made ten times faster both ways, it raises the growth a few cycles later from 5e-05 to 0.0005, the most of 37 tried that pile up no residue. Over the last 20 of 200 more cycles the mean growth is 0.0005 with that haste, and 5e-05 without."}}}, "one_simulated_cycle": {"about": "Cycle 100 of rev-vdW-DF2's simulation at 75 °C, on each nm². Only the largest amounts are given.", "doses": [{"dose": "Ni(dmap)2", "gases_given_off_less_taken_up": {"Al(N(CH3)2)2(dmap)(g)": 0.58, "CH3N(CH3)CH2C(CH3)O(g)": 0.078, "HCN(g)": 0.0051}, "left_after_its_purge": {"CH3N*": 0.81, "CH2N*": 0.75, "dmap*": 0.64}}, {"dose": "Al(N(CH3)2)3", "gases_given_off_less_taken_up": {"CH3NCH2(g)": 0.71, "H2(g)": 0.37, "HN(CH3)2(g)": 0.085}, "left_after_its_purge": {"Al(N(CH3)2)2*": 0.56}, "change_in_solids": {}}, {"dose": "H2", "gases_given_off_less_taken_up": {"HN(CH3)2(g)": 0.69, "CH3NCH2(g)": 0.34, "CH4(g)": 0.0075}, "left_after_its_purge": {"Al(N(CH3)2)3*": 0.48, "CH2N*": 0.18}, "change_in_solids": {}}], "atoms_still_piling_up_in_each_cycle": {"H": 0.0061}}, "simulated_window_up_to_400_°C": {"rev-vdW-DF2": "none", "r²SCAN+rVV10": "none", "optB88-vdW": "none", "RPBE": "none", "agreement": "No functional has one.", "rev-vdW-DF2, if every adsorbate crowds every other": "none", "self-limited growth, without the window's other conditions": {"rev-vdW-DF2": "50 to 75 °C", "r²SCAN+rVV10": "200 to 375 °C", "optB88-vdW": "50 to 100 °C", "RPBE": "none"}}}